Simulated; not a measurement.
{"material": "Hf0.5Zr0.5O2 with Ca on 3.12% of the cation sites and compensating vacancies on 1.56% of the O sites, as a (001) film at -1% biaxial strain", "series": ["Hf0.5Zr0.5O2 with 1 X on cation sites and 1 anion vacancy, in a cell of 32 formula units, as a (001) film at -1% strain: the element X changes", "Hf0.5Zr0.5O2 with 1 Ca on cation sites and 1 anion vacancy, in a cell of 32 formula units, as a (001) film: the strain changes", "Fluorite oxides with 1 Ca on cation sites and 1 anion vacancy, in a cell of 32 formula units, as a (001) film at -1% strain: the host changes"], "method": "Plane-wave PAW DFT in our DFT code, with static nuclei, in a neutral periodic cell of 32 formula units, Zr16Hf15CaO63. Structures were searched with the learned potential PET-MAD, which also proposed the steps, and relaxed on r²SCAN+rVV10's forces at the k-point (¼, ¼, ¼). Values in r²SCAN, PBEsol and LDA are each relaxed again in that functional, on its own lattice, and HSE06's are single points on the r²SCAN+rVV10 structures. Energies, gaps and charges are taken on four k-points that include Γ, after a search for lower electronic states, which also tries spin in the main method, and in the others if the gap is narrow. A gap is between the last filled and the first empty level there, a defect's included. The smooth cutoff is centred at 570 eV, or 510 eV in HSE06. The film is a bulk cell with no surfaces, whose plane is held at this strain from the same composition's stress-free polar phase (positive is tensile). It can stretch and shear out of that plane. The polar phase's long axis is a, its polar and spacer layers alternate along b, and its polar axis is c. Space groups are those of the pure oxides. The starting state was tested for a plateau by relaxing its atoms further, towards 0.001 eV/Å, and then its cell if they moved, and any fall of over 0.5 meV per formula unit was kept. The reversed states and any minimum on a route weren't tested so. The cations are in one fixed quasi-random arrangement. VASP 6.6.1 repeated the r²SCAN+rVV10 points at (¼, ¼, ¼) and 600 eV. Coordinations are Hoppe's effective ones, with their weighted bond lengths. The dopants' and vacancies' sites aren't searched again in the reversed state, so it can differ in energy. Uniform reversal is a climbing elastic band on which the rows of anions along c are held in step, as is the ions' net shift along a and b. The atoms are otherwise free. A barrier is its top over the starting state. That top wasn't tested for a second unstable direction, so a lower way may lie beside it. The polarisation is half the charge that a reversal moves along c, by Berry phases. Those phases, and the images' and the reversed state's energies, are at (¼, ¼, ¼). The steepest slope is the field along c at which the band's own path would run downhill throughout. Nothing is relaxed in a field, so it only estimates the intrinsic coercive field. Real films switch by nuclei and moving walls, at lower fields. The free path holds no atoms, and its barrier depends on the cell's size. It was searched with PET-MAD, on which its way between the saddles rests. The other methods have only the saddle that is highest in the main one.", "known_errors": ["The checks against measurements give mean differences, for r²SCAN+rVV10 unless another method is named. Our marks were set beforehand. A value's is in brackets, and changes between compositions or stresses have to be within 50% of their size, with 80% going the right way.", "The polarisation by the tetragonal route, against spontaneous ones inferred from Y-doped HfO2 films: 12% off on 3 values (mark 20%). This met our marks.", "That polarisation, against √3 times the remanent one of (111) HfO2 films with Ce, Y or Zr: 2.1 times as large on 5 values (mark 20%); the changes are 46% off; 2 of 2 go the right way. This missed our marks. A remanent value counts only the part of a film that is polar and switches.", "The steepest slope of a uniform reversal's energy against its polarisation, on the route where it's least, against the coercive fields along c of (111) HfO2 films with Ce, Y or Zr: 7.7 times as large on 5 values (mark 50%). This missed our marks. Films switch by nuclei and moving walls.", "Barriers have no measured values. Other dopants weren't checked, nor the effects of vacancies or strain.", "VASP's r²SCAN+rVV10 differs by 4% on 22 barriers (of 74 meV per formula unit on average).", "In undoped crystals, on 24 barriers (of 106 meV per formula unit on average), the differences from the RPA are 5% for r²SCAN+rVV10, 7% for r²SCAN, 5% for PBEsol, 9% for LDA and 12% for HSE06.", "The free path is searched twice, the second time harder, and the lower sound one is kept. ", "Our DFT code warns that the Berry phases' mesh is coarse, but 2×2×4 k-points changed 15 polarisations by 0.3% at most.", "Another quasi-random arrangement of the dopants changed 48 uniform barriers by 11% on average, and 37 meV per formula unit at most."], "starting_state": {"r²SCAN+rVV10": {"a_b_c_A": [5.2, 4.994, 5.117], "angles_deg": [89.9, 90.2, 90.0], "volume_per_cation_site_A3": 33.23, "by_element": {"Ca": {"coordination": 5.9, "bond_A": 2.287, "bader_charge_e": 1.57}, "Hf": {"coordination": 6.7, "bond_A": 2.121, "bader_charge_e": 2.73}, "Zr": {"coordination": 6.7, "bond_A": 2.135, "bader_charge_e": 2.69}, "O": {"coordination": 3.4, "bond_A": 2.129, "bader_charge_e": -1.36}}, "mean_anion_shifts_from_fluorite_A": {"tetragonal_along_a": 0.336, "polar_along_c": 0.281, "antipolar_along_c": 0.277}, "mean_stress_in_the_plane_GPa": -4.7}, "gap_eV": {"r²SCAN+rVV10": 4.0, "HSE06": 5.14}}, "uniform_reversal": {"by the tetragonal structure": {"motion": "The threefold oxygens go back through their fluorite sites, and the same layers end polar.", "barrier_meV_per_formula_unit": {"r²SCAN+rVV10": 50.3, "r²SCAN": 50.4, "PBEsol": 47.6, "LDA": 43.4, "HSE06": 47.4, "r²SCAN+rVV10 in VASP": 51.4}, "polarisation_uC_per_cm2": {"r²SCAN+rVV10": 51.7, "r²SCAN": 50.3, "PBEsol": 52.3, "LDA": 53.6}, "steepest_slope_as_a_field_there_and_back_MV_per_cm": {"r²SCAN+rVV10": [10.4, 8.6], "r²SCAN": [10.3, 8.7], "PBEsol": [9.9, 8.3], "LDA": [9.7, 7.9]}, "reversed_state's_energy_meV_per_formula_unit": {"r²SCAN+rVV10": 19.4, "r²SCAN": 18.6, "PBEsol": 17.6, "LDA": 18.0}, "r²SCAN+rVV10": {"tetragonal_minimum": "yes", "anions'_mean_travel_against_the_cations_A": 0.543, "effective_charge_of_an_anion_over_that_travel_e": -2.0, "images": {"charge_switched_uC_per_cm2": [0.0, 6.4, 13.3, 21.5, 31.9, 39.4, 49.5, 63.1, 76.0, 82.4, 89.7, 96.8, 103.4], "energy_meV_per_formula_unit": [0.0, 6.3, 20.5, 35.8, 42.8, 40.3, 36.3, 42.9, 50.0, 47.3, 37.5, 25.2, 19.4], "largest_force_left_eV_per_A": 0.03}}, "top": {"r²SCAN+rVV10": {"a_b_c_A": [5.2, 4.994, 5.116], "angles_deg": [90.8, 90.1, 90.0], "volume_per_cation_site_A3": 33.22, "by_element": {"Ca": {"coordination": 6.6, "bond_A": 2.295, "bader_charge_e": 1.58}, "Hf": {"coordination": 6.3, "bond_A": 2.114, "bader_charge_e": 2.73}, "Zr": {"coordination": 6.5, "bond_A": 2.136, "bader_charge_e": 2.69}, "O": {"coordination": 3.3, "bond_A": 2.129, "bader_charge_e": -1.36}}, "mean_anion_shifts_from_fluorite_A": {"tetragonal_along_a": 0.278, "polar_along_c": -0.111, "antipolar_along_c": -0.09}, "mean_stress_in_the_plane_GPa": -4.9}, "gap_eV": {"r²SCAN+rVV10": 4.39, "HSE06": 5.53}}}, "with the layers changing roles": {"motion": "The spacer layers turn polar as the polar ones turn into spacers. Halfway is the Pbcn structure, or the tetragonal one where the antipolar shift vanishes.", "barrier_meV_per_formula_unit": {"r²SCAN+rVV10": 57.5, "r²SCAN": 56.7, "PBEsol": 54.7, "LDA": 52.0, "HSE06": 54.4, "r²SCAN+rVV10 in VASP": 58.7}, "polarisation_uC_per_cm2": {"r²SCAN+rVV10": 52.5, "r²SCAN": 50.8, "PBEsol": 52.8, "LDA": 54.3}, "steepest_slope_as_a_field_there_and_back_MV_per_cm": {"r²SCAN+rVV10": [10.6, 9.9], "r²SCAN": [10.4, 9.7], "PBEsol": [10.4, 9.4], "LDA": [9.4, 9.0]}, "reversed_state's_energy_meV_per_formula_unit": {"r²SCAN+rVV10": 20.5, "r²SCAN": 19.6, "PBEsol": 20.5, "LDA": 22.4}, "antipolar_shift_near_halfway_A": {"r²SCAN+rVV10": 0.03, "r²SCAN": 0.03, "PBEsol": 0.03, "LDA": 0.03}, "r²SCAN+rVV10": {"anions'_mean_travel_against_the_cations_A": 0.552, "effective_charge_of_an_anion_over_that_travel_e": -2.0, "images": {"charge_switched_uC_per_cm2": [0.0, 7.9, 15.3, 22.0, 28.2, 33.6, 39.1, 46.4, 58.3, 68.8, 77.0, 92.9, 105.0], "energy_meV_per_formula_unit": [0.0, 8.9, 25.0, 37.3, 43.7, 45.3, 44.1, 40.9, 42.9, 53.1, 57.4, 38.2, 20.5], "largest_force_left_eV_per_A": 0.04}}, "top": {"r²SCAN+rVV10": {"a_b_c_A": [5.2, 4.994, 5.118], "angles_deg": [90.3, 89.4, 90.0], "volume_per_cation_site_A3": 33.23, "by_element": {"Ca": {"coordination": 6.5, "bond_A": 2.304, "bader_charge_e": 1.58}, "Hf": {"coordination": 6.4, "bond_A": 2.113, "bader_charge_e": 2.73}, "Zr": {"coordination": 6.4, "bond_A": 2.133, "bader_charge_e": 2.69}, "O": {"coordination": 3.3, "bond_A": 2.126, "bader_charge_e": -1.36}}, "mean_anion_shifts_from_fluorite_A": {"tetragonal_along_a": 0.282, "polar_along_c": -0.114, "antipolar_along_c": 0.106}, "mean_stress_in_the_plane_GPa": -5.2}, "gap_eV": {"r²SCAN+rVV10": 4.3, "HSE06": 5.44}}}, "across the cation planes": {"motion": "The threefold oxygens go on through a plane of cations, by the Pbcm structure. That moves charge the opposite way to the other two routes.", "barrier_meV_per_formula_unit": {"r²SCAN+rVV10": 148.1, "r²SCAN": 158.9, "PBEsol": 147.6, "LDA": 145.2, "HSE06": 174.4, "r²SCAN+rVV10 in VASP": 150.4}, "polarisation_uC_per_cm2": {"r²SCAN+rVV10": 65.4, "r²SCAN": 66.2, "PBEsol": 65.3, "LDA": 65.8}, "steepest_slope_as_a_field_there_and_back_MV_per_cm": {"r²SCAN+rVV10": [17.7, 19.4], "r²SCAN": [18.3, 19.0], "PBEsol": [18.5, 19.8], "LDA": [19.5, 20.7]}, "reversed_state's_energy_meV_per_formula_unit": {"r²SCAN+rVV10": 0.9, "r²SCAN": 0.9, "PBEsol": 0.7, "LDA": 0.6}, "r²SCAN+rVV10": {"anions'_mean_travel_against_the_cations_A": 0.695, "effective_charge_of_an_anion_over_that_travel_e": -1.98, "images": {"charge_switched_uC_per_cm2": [0.0, 7.6, 17.0, 30.1, 46.5, 67.5, 86.5, 102.1, 114.1, 123.4, 130.8], "energy_meV_per_formula_unit": [0.0, 8.3, 34.1, 81.5, 130.3, 148.0, 130.3, 82.5, 35.0, 8.7, 0.9], "largest_force_left_eV_per_A": 0.08}}, "top": {"r²SCAN+rVV10": {"a_b_c_A": [5.2, 4.994, 5.041], "angles_deg": [89.8, 89.9, 90.0], "volume_per_cation_site_A3": 32.74, "by_element": {"Ca": {"coordination": 5.6, "bond_A": 2.284, "bader_charge_e": 1.57}, "Hf": {"coordination": 6.3, "bond_A": 2.115, "bader_charge_e": 2.71}, "Zr": {"coordination": 6.2, "bond_A": 2.126, "bader_charge_e": 2.67}, "O": {"coordination": 3.1, "bond_A": 2.113, "bader_charge_e": -1.35}}, "mean_anion_shifts_from_fluorite_A": {"tetragonal_along_a": 0.373, "polar_along_c": 0.631, "antipolar_along_c": 0.629}, "mean_stress_in_the_plane_GPa": -2.2}, "gap_eV": {"r²SCAN+rVV10": 3.64, "HSE06": 4.78}}}}, "easiest_uniform_route": {"r²SCAN+rVV10": "by the tetragonal structure", "r²SCAN": "by the tetragonal structure", "PBEsol": "by the tetragonal structure", "LDA": "by the tetragonal structure", "HSE06": "by the tetragonal structure", "r²SCAN+rVV10 in VASP": "by the tetragonal structure"}, "lowest_free_path_found": {"search": "PET-MAD relaxed 14 paths, towards 3 reversed states. The one that was kept, by its r²SCAN+rVV10 top, began as the route across the cation planes, taken by single rows of oxygen. It has 8 high summits in PET-MAD, of which r²SCAN+rVV10 refined 1.", "barrier_meV_per_formula_unit": {"r²SCAN+rVV10": 33.2, "r²SCAN": 32.4, "PBEsol": 29.8, "LDA": 33.7, "HSE06": 34.3, "r²SCAN+rVV10 in VASP": 34.2}, "PET-MAD": {"deepest_well_on_the_way_under_both_polar_states_meV_per_formula_unit": 20}, "r²SCAN+rVV10": {"barrier_eV_per_cell": 1.06, "barrier_over_the_lowest_uniform_one": 0.66, "rows_of_oxygen_at_the_top": {"under a fifth of the way": 4, "on their way": 4, "over four fifths of the way": 0}}, "top": {"r²SCAN+rVV10": {"a_b_c_A": [5.2, 4.994, 5.144], "angles_deg": [87.4, 90.1, 90.0], "volume_per_cation_site_A3": 33.36, "by_element": {"Ca": {"coordination": 5.9, "bond_A": 2.291, "bader_charge_e": 1.58}, "Hf": {"coordination": 6.5, "bond_A": 2.115, "bader_charge_e": 2.72}, "Zr": {"coordination": 6.6, "bond_A": 2.134, "bader_charge_e": 2.68}, "O": {"coordination": 3.3, "bond_A": 2.124, "bader_charge_e": -1.35}}, "mean_anion_shifts_from_fluorite_A": {"tetragonal_along_a": 0.328, "polar_along_c": 0.416, "antipolar_along_c": 0.419}, "mean_stress_in_the_plane_GPa": -4.0}, "gap_eV": {"r²SCAN+rVV10": 4.09, "HSE06": 5.24}}}, "changes": {"from": "Hf0.5Zr0.5O2 with Ca on 3.12% of the cation sites and compensating vacancies on 1.56% of the O sites, as a (001) film at 0% biaxial strain", "the barrier to uniform reversal by the tetragonal structure, in meV per formula unit": {"r²SCAN+rVV10": 0.7, "r²SCAN": 0.7, "PBEsol": -0.4, "LDA": -1.9, "HSE06": -0.1, "methods_agree_on_the_sign": "too close to tell"}, "the barrier to uniform reversal with the layers changing roles, in meV per formula unit": {"r²SCAN+rVV10": 2.3, "PBEsol": 1.4, "LDA": -0.4, "HSE06": 1.9, "methods_agree_on_the_sign": "too close to tell among these, but there is no value in r²SCAN", "note": "The other case's record lists a doubt on this."}, "the barrier to uniform reversal across the cation planes, in meV per formula unit": {"r²SCAN+rVV10": -4.2, "r²SCAN": -5.3, "PBEsol": -7.0, "LDA": -7.0, "HSE06": -7.0, "methods_agree_on_the_sign": "yes"}, "the barrier on the lowest free path found, in meV per formula unit": {"r²SCAN+rVV10": -4.1, "r²SCAN": -4.4, "PBEsol": -3.6, "LDA": -2.6, "HSE06": -4.2, "methods_agree_on_the_sign": "yes"}, "the polarisation that reverses by the tetragonal structure, in μC/cm²": {"r²SCAN+rVV10": 2.8, "r²SCAN": 3.1, "PBEsol": 2.7, "LDA": 2.3, "methods_agree_on_the_sign": "yes"}, "the polarisation that reverses across the cation planes, in μC/cm²": {"r²SCAN+rVV10": -0.6, "r²SCAN": -0.9, "PBEsol": -0.4, "LDA": 0.0, "methods_agree_on_the_sign": "too close to tell"}}, "r²SCAN+rVV10_structure_at_the_top_by_the_tetragonal_structure": {"cell_A": [[10.401, 0.0, 0.0], [0.0, 9.989, 0.0], [-0.01, -0.135, 10.23]], "fractional_positions": {"Ca": "0.9974 0.0051 0.0241", "Hf": "0.9949 0.0055 0.5268; 0.0083 0.2459 0.7760; 0.9950 0.4941 0.5165; 0.0085 0.7504 0.2760; 0.2405 0.2482 0.5271; 0.2456 0.7522 0.5258; 0.5042 0.2476 0.2767; 0.5104 0.2545 0.7769; 0.4896 0.5092 0.0331; 0.4915 0.5057 0.5260; 0.5091 0.7459 0.2830; 0.7430 0.0141 0.7640; 0.7420 0.2406 0.0259; 0.7446 0.2507 0.5190; 0.7387 0.7427 0.0348", "Zr": "0.0064 0.2406 0.2713; 0.9934 0.5069 0.0263; 0.0174 0.7355 0.7605; 0.2521 0.0012 0.2711; 0.2580 0.0102 0.7799; 0.2407 0.2485 0.0253; 0.2540 0.5060 0.2780; 0.2634 0.5078 0.7812; 0.2368 0.7512 0.0283; 0.4928 0.0069 0.0283; 0.4891 0.0087 0.5254; 0.5166 0.7495 0.7789; 0.7543 0.0015 0.2705; 0.7552 0.5002 0.2747; 0.7601 0.5049 0.7744; 0.7528 0.7513 0.5267", "O": "0.1460 0.1251 0.1521; 0.1017 0.1159 0.3980; 0.1440 0.1122 0.6426; 0.1155 0.1267 0.8894; 0.0841 0.3632 0.1293; 0.1565 0.3665 0.3844; 0.0853 0.3555 0.6265; 0.1646 0.3668 0.8779; 0.1415 0.6151 0.1465; 0.1036 0.6190 0.3980; 0.1499 0.6172 0.6482; 0.1114 0.6175 0.8971; 0.1025 0.8611 0.1450; 0.1611 0.8632 0.3830; 0.0924 0.8577 0.6213; 0.1451 0.8668 0.8773; 0.3927 0.1397 0.1482; 0.3518 0.1360 0.3981; 0.3928 0.1424 0.6494; 0.3607 0.1401 0.8995; 0.3355 0.3981 0.1254; 0.4093 0.3918 0.3775; 0.3364 0.3958 0.6252; 0.4179 0.3975 0.8783; 0.3909 0.6424 0.1515; 0.3558 0.6357 0.3992; 0.4019 0.6413 0.6483; 0.3613 0.6412 0.9009; 0.3410 0.8972 0.1211; 0.4092 0.8895 0.3790; 0.3406 0.8949 0.6277; 0.4142 0.8943 0.8748; 0.6393 0.1134 0.1442; 0.6019 0.1170 0.3934; 0.6409 0.1304 0.6422; 0.6037 0.1176 0.8929; 0.5851 0.3589 0.1280; 0.6560 0.3620 0.3804; 0.5902 0.3748 0.6349; 0.6704 0.3575 0.8760; 0.6379 0.6144 0.1544; 0.6058 0.6182 0.4043; 0.6527 0.6300 0.6536; 0.6102 0.6166 0.9046; 0.5887 0.8600 0.1340; 0.6601 0.8617 0.3848; 0.5993 0.8801 0.6399; 0.6804 0.8664 0.8864; 0.8790 0.1435 0.1556; 0.8528 0.1225 0.4042; 0.8915 0.1312 0.6478; 0.8540 0.1258 0.8919; 0.8323 0.3970 0.1161; 0.9035 0.3788 0.3775; 0.8378 0.3885 0.6244; 0.9174 0.3986 0.8702; 0.8916 0.6339 0.1524; 0.8538 0.6247 0.4016; 0.9019 0.6229 0.6438; 0.8637 0.6582 0.8957; 0.8418 0.8820 0.1318; 0.9058 0.8770 0.3939; 0.8548 0.8767 0.6627"}}, "run_times": ["tighter r²SCAN+rVV10 relaxations of the phases in our DFT code, 6 runs (95 atoms): 64 to 121 s each on 8 vCPUs (AMD EPYC, Intel Xeon).", "one route's r²SCAN+rVV10 relaxations and elastic bands in our DFT code, with starts and steps from PET-MAD, 3 runs (95 atoms): 922 to 1,668 s each on 8 vCPUs (AMD EPYC, Intel Xeon).", "a search for paths with PET-MAD, and its r²SCAN+rVV10 saddles in our DFT code, 2 runs (95 atoms): 1,034 to 1,267 s each on 16 vCPUs (AMD EPYC).", "r²SCAN+rVV10 single points in our DFT code, with a search for lower electronic states and Bader charges (95 atoms): 3,071 s on 8 vCPUs (Intel Xeon).", "the phases, bands and saddle relaxed again in r²SCAN, in our DFT code, with steps from PET-MAD (95 atoms): 7,413 s on 8 vCPUs (Intel Xeon).", "tighter r²SCAN relaxations of the phases in our DFT code (95 atoms): 930 s on 8 vCPUs (Intel Xeon).", "r²SCAN single points in our DFT code, with a search for lower electronic states (95 atoms): 774 s on 8 vCPUs (AMD EPYC).", "the phases, bands and saddle relaxed again in PBEsol, in our DFT code, with steps from PET-MAD (95 atoms): 2,914 s on 8 vCPUs (Intel Xeon).", "tighter PBEsol relaxations of the phases in our DFT code (95 atoms): 255 s on 8 vCPUs (AMD EPYC).", "PBEsol single points in our DFT code, with a search for lower electronic states (95 atoms): 341 s on 8 vCPUs (Intel Xeon).", "the phases, bands and saddle relaxed again in LDA, in our DFT code, with steps from PET-MAD (95 atoms): 3,931 s on 8 vCPUs (Intel Xeon).", "tighter LDA relaxations of the phases in our DFT code (95 atoms): 139 s on 8 vCPUs (AMD EPYC).", "LDA single points in our DFT code, with a search for lower electronic states (95 atoms): 634 s on 8 vCPUs (Intel Xeon).", "HSE06 single points in our DFT code, with a search for lower electronic states (95 atoms): 5,257 s on 16 vCPUs (Intel Xeon).", "r²SCAN+rVV10 single points in our DFT code, with a search for lower electronic states and Berry phases (95 atoms): 2,959 s on 8 vCPUs (Intel Xeon).", "r²SCAN single points in our DFT code, with a search for lower electronic states and Berry phases (95 atoms): 3,338 s on 8 vCPUs (Intel Xeon).", "PBEsol single points in our DFT code, with a search for lower electronic states and Berry phases (95 atoms): 627 s on 8 vCPUs (AMD EPYC).", "LDA single points in our DFT code, with a search for lower electronic states and Berry phases (95 atoms): 365 s on 8 vCPUs (AMD EPYC)."]}